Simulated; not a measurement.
{"formula": "TlUCl6", "space_group": "C2/m", "property": "effective masses", "method": {"name": "r²SCAN+rVV10 without spin–orbit coupling or phonons, as the bare bands' conductivity masses, averaged over each edge's carriers at 300 K", "program": "The DFT code and BoltzTraP2 26.3.1"}, "notes": ["A carrier's mass is the harmonic mean over directions.", "The distance to the next band is the least at one k-point, among the states within 0.1 eV of the edge.", "The moments are held in their order, which a real crystal may have lost at 300 K. Another order, even of nearly the same energy, can halve or double a heavy mass.", "Values are capped at 50 mₑ. A heavier mass is only rough, and the interpolation's noise can make it far too light.", "In reality an actinide's 5f bands are much changed by spin–orbit coupling and by correlation, which are left out, so the figures for any edge that is made of them are only a rough guide.", "The remaining notes are on the crystal's structure and ground state.", "A partly filled 5f shell has several states in r²SCAN, and a calculation can end in one that is up to 0.1 eV per atom above the lowest, with another gap and another ranking of the magnetic orders. In our tests against measurement, r²SCAN bound uranium's fluorides and chlorides too strongly, by 0.06 to 0.24 eV per atom, and most at its highest valences.", "The ground state's moments on uranium are the spins alone, without the orbital moments that spin–orbit coupling brings. The real moments on uranium, and their order, may be quite different, or they may vanish.", "r²SCAN puts the filled 5f levels of uranium too high and the empty ones too low, so the real gap may be much wider than r²SCAN's, as it was by 1.5 to 2 eV in our tests of three dioxides.", "With spin–orbit coupling a gap in r²SCAN+rVV10 is usually too narrow, so it needn't be nearer the real one than the gap without.", "r²SCAN+rVV10 can choose the wrong magnetic order, or give one to a crystal that really has none."], "caution": "Some of these results are doubtful; see the notes after them.", "values": {"electron_mass_mₑ": 7.1, "electron_masses_by_direction_mₑ": {"along a": 2.6, "along b": 30, "normal to the ab plane": "over 50"}, "electron_density_of_states_mass_mₑ": 13, "effective_density_of_conduction_states_at_300_K_per_cm3": 1.2e+21, "distance_to_the_next_conduction_band_of_its_spin_eV": 0.0, "hole_mass_mₑ": "over 50", "hole_masses_by_direction_mₑ": {"along b": "over 50", "along a": "over 50", "normal to the ab plane": "over 50"}, "hole_density_of_states_mass_mₑ": 27, "effective_density_of_valence_states_at_300_K_per_cm3": 3.6e+21, "distance_to_the_next_valence_band_of_its_spin_eV": 0.71}, "structure": {"cell": {"a": 8.018, "b": 9.77, "c": 6.244, "beta": 103.91}, "sites": [["Tl", "2a", 0, 0, 0], ["U", "2d", 0, 0.5, 0.5], ["Cl", "4i", 0.2124, 0, 0.5973], ["Cl", "8j", 0.1117, 0.3194, 0.7872]], "relaxed_in": "r²SCAN+rVV10", "starting_structure": "a calculated one from the Alexandria database"}, "ground_state": {"method": "r²SCAN+rVV10", "program": "dft", "energy_above_hull_meV_per_atom": 0, "magnetic_order": "antiferromagnetic"}, "notes_on_the_results": {"notes": ["Electrons: 2.59 mₑ along a, 30.1 along b and 240 normal to the ab plane, with a harmonic mean of 7.08. Their density-of-states mass, with all bands and valleys, is 13.3 mₑ. At the edge's own wavevector, the next band of its spin lies 0.07 eV higher. Among the states within 0.1 eV of the edge, that vertical distance falls to zero.", "Holes: 1700 mₑ along b, 2400 along a and 59000 normal to the ab plane, with a harmonic mean of 2900. Their density-of-states mass, with all bands and valleys, is 27.2 mₑ. At the edge's own wavevector, the next band of its spin lies 0.71 eV lower. Among the states within 0.1 eV of the edge, that vertical distance is no smaller.", "HSE06 puts a band edge in another valley, so the masses may differ from these.", "The gap of these bands, 1.69 eV, is well under HSE06's, 3.44, so their edges may be other states than the real ones, or have other shapes.", "The magnetic cell is twice as large as the crystal's primitive cell. That folds the bands, so the next band can be the same one, brought from another wavevector.", "The remaining notes are on the crystal's structure and ground state.", "The crystal's relaxation moved far from the starting structure.", "The crystal's strongest bonds, judged by their lengths, formed layers before its relaxation, and now form a three-dimensional network."], "on_the_method": {"known_error": "We have no test on magnets or on bands as narrow as its electrons' and holes', whose masses depend strongly on the functional, and whose real carriers often hop as small polarons."}}, "run_times": {"this_property": ["r²SCAN+rVV10 single point with band energies, 5 runs (16 atoms, 100 k-points, spin-polarised): from 33 s (bands at 39 k-points) to 2.2 min (bands at 320 k-points) on 16 vCPUs (Intel Xeon), summing to 6.4 min.", "BoltzTraP2, band interpolation and Boltzmann transport (16 atoms, 20 bands, 350 irreducible k-points): 11 s on 4 vCPUs (Intel Xeon).", "Together these used 1.7 vCPU-hours."]}}